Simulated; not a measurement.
{"formula": "Y6MgIn5", "space_group": "Cmmm", "property": "optical response and colour of a metal", "method": {"name": "r²SCAN", "program": "dft", "known_error": "In our tests on 21 metals, its reflectance near 633 nm missed the measured one by 4 percentage points in the median, but by 19 to 28 in copper, TiN and AuAl₂, and in an earlier test by 38 in VN."}, "notes": ["The spectrum is that of independent particles, without local fields or spin–orbit coupling. The free electrons' damping isn't calculated, but taken as 0.1 eV. The transitions between bands are smeared by 0.1 eV, and their lifetimes, which would smooth peaks and dips, are left out.", "A reflectance is a flat surface's at normal incidence, and the colour is that of its mirror reflection in daylight. They and ε are means over polarisations. The film is free-standing and has that mean ε, and the sunlight is AM1.5G. The sphere is far smaller than the wavelength, and a value for a range is a mean over photon energy.", "The lowest plasmon is taken as the first energy at which ε₁ rises through zero with an ε₂ under 2, or under 5 if that zero is sharp. The strongest peak of energy loss can lie far higher. Over 8 eV ε₁ often grazes zero, so the plasmon can be many eV wide, and another zero could have counted. Its energy hasn't been tested against measurement."], "structure": {"cell": {"a": 5.293, "b": 15.945, "c": 7.53}, "sites": [["Y", "4k", 0, 0, 0.2555], ["Y", "8n", 0, 0.331, 0.2484], ["Mg", "2b", 0.5, 0, 0], ["In", "2c", 0.5, 0, 0.5], ["In", "4i", 0, 0.1589, 0], ["In", "4j", 0, 0.1663, 0.5]], "relaxed_in": "r²SCAN", "starting_structure": "a calculated one from the Alexandria database"}, "values": {"unscreened_plasma_energy_of_free_electrons_eV": 2.88, "least_unscreened_plasma_energy_over_polarisations_eV": 2.56, "polarisation_of_plasmon_and_onset": "along c", "lowest_plasmon_eV": 12.36, "interband_onset_eV": null, "reflectance_percent": {"450 nm": 60, "550 nm": 58, "633 nm": 60, "650 nm": 60}, "permittivity_at_633_nm": {"ε1": -3.3, "ε2": 25}, "interband_ε2": {"0.5 eV": 15, "0.75 eV": 15, "1 eV": 27, "1.25 eV": 38, "1.5 eV": 38, "2 eV": 24, "3 eV": 11, "5 eV": 5.0}, "plasmonic_quality_−ε1/ε2_at_633_nm": 0.13, "colour_CIELAB": {"L*": 81, "a*": 1, "b*": -1, "C*": 1}, "sunlight_absorbed_by_an_opaque_piece_percent": 42, "daylight_through_a_10_nm_film_percent": 20, "width_of_hyperbolic_range_eV": 0.0, "absorption_of_a_small_sphere_in_water_um2_per_um3": {"400 to 700 nm": 15, "700 to 1350 nm": 3.4}, "mean_interband_ε2_from_800_to_2500_nm": 27}, "ground_state": {"method": "r²SCAN", "program": "dft", "energy_above_hull_meV_per_atom": 31, "magnetic_order": "none"}, "notes_on_the_results": {"notes": ["The free electrons' plasma energy is 2.88 eV (2.6 along a, 2.9 along b and 3.1 along c). The plasmon is given for light polarised along c, where the crystal conducts best. That polarisation's ε₁ first rises through zero at 0.53 eV, but with an ε₂ of 16 that is too damped to count as a plasmon. The lowest zero that is sharp, or has little loss, is the plasmon at 12.36 eV.", "Up to 8 eV, the mean ε₂ of the transitions between bands has local peaks of 41 at 1.4 eV and 7.1 at 6.0 eV. For light polarised along c, the ε₂ of the transitions between bands is already over 1 at 0.3 eV, the lowest energy that is looked at, so no onset is given. A clear window, in which it stays under 1 just above the plasmon, is looked for only where the plasmon lies under 5 eV.", "The absorption of a small sphere of it in water has no strong, clear peak between 0.5 and 5 eV, but rises to 93 μm² per μm³ by 5 eV. The sphere's plasmon needs ε₁ near −3.5 and a small ε₂.", "From 0.54 eV to 0.60 eV, ε₁ is negative for one polarisation and positive for another, and that is the widest of several such stretches. But to count as hyperbolic it has to be larger in size than ε₂ in both, and no such range is 0.05 eV wide. Within that stretch it comes nearest at 0.56 eV, where ε is −5.1 + 22i along a, 1.4 + 18i along b and 3.8 + 15i along c."]}, "run_times": {"this_property": ["r²SCAN single point with independent-particle optics (12 atoms, 192 k-points, 96-point k-mesh for the optics, 191 bands, k·p interpolation between the k-points): 2.8 min on 4 vCPUs (AMD EPYC)."]}}